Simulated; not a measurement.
{"formula": "Ba3Pd2As3", "space_group": "Cmcm", "property": "Bader charges", "method": {"name": "r²SCAN+rVV10, with Bader's analysis of the density", "program": "our DFT code", "known_error": "In our tests on over 100 crystals, our DFT code's and VASP's mean charges of an element differed by 0.01 e in the median, and by about 0.3 e at most, in perchlorates, where our DFT code's match a calculation with all the electrons."}, "notes": ["Sites are numbered by element in the order of the structure's list, and are given only where an element's atoms differ by 0.05 e or more.", "A Bader charge is not an oxidation state: in a salt it's usually smaller, and in an alloy it also counts how the atoms share the space.", "Our own script averages the atoms' charges, and gives any maximum of the density on a bond between two like atoms of a non-metal or metalloid to those atoms.", "Electrons between the atoms, as in an electride, count as an atom's unless the density has a maximum there."], "structure": {"cell": {"a": 4.419, "b": 11.797, "c": 16.606}, "sites": [["Ba", "4c", 0, 0.0537, 0.25], ["Ba", "8f", 0, 0.3504, 0.0932], ["Pd", "8f", 0, 0.3618, 0.6215], ["As", "4c", 0, 0.7622, 0.25], ["As", "8f", 0, 0.076, 0.0529]], "relaxed_in": "r²SCAN+rVV10", "starting_structure": "a calculated one from the Alexandria database"}, "values": {"mean_charges_e": {"Ba": 1.28, "Pd": -0.55, "As": -0.91}, "charges_of_unlike_sites_e": {"Ba1": 1.23, "Ba2": 1.31, "As1": -1.15, "As2": -0.79}, "mean_basin_volumes_Å3": {"Ba": 27.1, "Pd": 24.0, "As": 29.1}}, "ground_state": {"method": "r²SCAN+rVV10", "program": "our DFT code", "energy_above_hull_meV_per_atom": 28, "magnetic_order": "none"}, "run_times": {"this_property": ["Our DFT code, r²SCAN+rVV10 single point with Bader charges (16 atoms, 216 k-points): 30 s on 16 vCPUs (AMD EPYC)."]}}